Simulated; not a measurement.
{"formula": "Sr2Ni17", "space_group": "R-3m", "property": "magnetocrystalline anisotropy and orbital moments", "method": {"name": "r²SCAN with spin–orbit coupling, in the projected form, by second variation, summed by tetrahedra, without the spins' canting", "program": "dft", "known_error": "On 20 ferromagnetic metals in our tests, given their measured structures and orders, it had the measured easy direction for 16 and the anisotropy constant within a factor of two for 10, but another order can reverse its sign. r²SCAN has no unique form for spins that can tilt. On 60 random magnets with small cells, in the DFT code but with smearing, older PAW data and coarser k-meshes, the spin–orbit part in its multicollinear form, which we trust less, differed from the projected form's by a median of 21%, and had the other sign for 6."}, "notes": ["The anisotropy field is 2K/M, the magnetic hardness is √(K/μ₀M²), and the bound on the energy product is for a coercivity as large as that field.", "The anisotropy is for 0 K, and includes the dipolar energy. We haven't tested the orbital moments against measurements.", "An element's sites are numbered as they come in the structure.", "The remaining notes are on the crystal's structure and ground state.", "r²SCAN can give a metal moments that are too large, or that the real one lacks, and can choose the wrong order."], "values": {"anisotropy_constant_MJ_per_m3": 0.73, "anisotropy_energy_meV_per_magnetic_atom": 0.065, "easy_axis": "c", "direction_is_clear_of_the_k_point_error": true, "anisotropy_field_T": 3.7, "magnetic_hardness_parameter": 1.92, "bound_on_the_energy_product_kJ_per_m3": 49, "spin_magnetisation_T": 0.5, "orbital_moments_μB": {"spins along c": {"Sr": -0.002, "Ni1": 0.064, "Ni2": 0.044, "Ni3": 0.06, "Ni4": 0.048}, "spins along a": {"Sr": -0.002, "Ni1": 0.062, "Ni2": 0.042, "Ni3": 0.047, "Ni4": 0.051}}}, "structure": {"cell": {"a": 8.374, "c": 12.057}, "sites": [["Sr", "6c", 0, 0, 0.3443], ["Ni", "6c", 0, 0, 0.0965], ["Ni", "9d", 0.5, 0, 0.5], ["Ni", "18f", 0.2838, 0, 0], ["Ni", "18h", 0.1626, 0.8374, 0.1769]], "relaxed_in": "r²SCAN", "starting_structure": "a calculated one from the Alexandria database"}, "ground_state": {"method": "r²SCAN", "program": "dft", "energy_above_hull_meV_per_atom": 42, "magnetic_order": "ferromagnetic"}, "notes_on_the_results": {"notes": ["Spin–orbit coupling is added to the collinear state by second variation. In r²SCAN the spin moments within atomic spheres are Sr −0.06, Ni1 0.78, Ni2 0.67, Ni3 0.75, Ni4 0.67 μB.", "The easy axis is c. Spins at right angles to it, along a, cost 0.065 meV per magnetic atom more, so K = 0.73 MJ/m³, to within about 0.03 from the k-points and how they are summed.", "In meV per magnetic atom, the energy along a less that along c is made of +0.060 from spin–orbit coupling in second variation with smearing, +0.005 from removing the smearing and +0.001 from the dipolar fields between the atoms (without a sample's shape). Half the change in each element's spin–orbit energy is Sr +0.001, Ni +0.059. That splits what two elements cause together equally between them, and would add up to the first part if second order were exact.", "Orbital moments are means over a site's atoms, projected on orthogonalised (Löwdin) atomic orbitals, in second variation, and positive where parallel to the atom's spin.", "The dipolar part is summed over the spin density of the run without spin–orbit coupling. It leaves out each atom's field on itself, taking an atom to be all the points that lie nearest to it.", "In its projected form, r²SCAN sees the spin density only along the direction that is being tested, so a tilt of the spins away from that direction has no exchange field. Symmetry lets the spins cant when they lie along some of these directions. The projected form leaves out the energy of that canting, which can exceed the whole anisotropy, and reverse its sign.", "The finest k-mesh has 1,400 points. The directions' energies are summed on it by tetrahedra, which have no smearing but converge more slowly with the k-mesh. The density, the spin and orbital moments and the elements' shares have a Gaussian smearing of 0.1 eV. The PAW data and the cutoff, of 528 eV, are the defaults of the DFT code."]}, "run_times": {"this_property": ["r²SCAN single point (19 atoms, 175 k-points, spin-polarised): 50 s on 8 vCPUs (Intel Xeon).", "NumPy and SciPy, dipolar sum over the spin density: 13 s on 8 vCPUs (Intel Xeon).", "r²SCAN single point with force-theorem magnetic anisotropy, continued from the converged state (19 atoms, 175 k-points, 1,400-point k-mesh for the non-self-consistent bands, spin-polarised): 9.3 min on 8 vCPUs (Intel Xeon).", "Together these used 83 vCPU-minutes."]}}